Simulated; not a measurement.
{"formula": "FePuF6", "space_group": "P-1", "property": "Bader charges", "method": {"name": "r²SCAN+U (U = 2.5 eV on Fe and 1 eV on Pu), with Bader's analysis of the density", "program": "our DFT code", "known_error": "In our tests on over 100 crystals, our DFT code's and VASP's mean charges of an element differed by 0.01 e in the median, and by about 0.3 e at most, in perchlorates, where our DFT code's match a calculation with all the electrons."}, "notes": ["A Bader charge is not an oxidation state: in a salt it's usually smaller, and in an alloy it also counts how the atoms share the space.", "Our own script averages the atoms' charges, and gives any maximum of the density on a bond between two like atoms of a non-metal or metalloid to those atoms.", "The values leave out spin–orbit coupling.", "The remaining notes are on the crystal's structure and ground state.", "An order of f orbitals can distort a crystal far more here than it really does.", "The ground state's two gaps alone don't show whether spin–orbit coupling has inverted the bands.", "In our tests on five chlorides and bromides, the gap in r²SCAN with a U was up to 1.5 eV too narrow. We have tested no fluoride, whose gap may be several eV too narrow.", "With spin–orbit coupling a gap in r²SCAN+U is usually too narrow, unless the bands are inverted, so it needn't be nearer the real one than the gap without.", "r²SCAN+U can choose the wrong magnetic order, or give one to a crystal that really has none."], "caution": "The crystal's structure or ground state is in some doubt; see the notes after the results.", "values": {"mean_charges_e": {"Fe": 2.14, "Pu": 2.41, "F": -0.76}, "mean_basin_volumes_Å3": {"Fe": 7.4, "Pu": 18.1, "F": 14.3}}, "structure": {"cell": {"a": 4.383, "b": 5.259, "c": 5.403, "alpha": 73.51, "beta": 68.8, "gamma": 80.78}, "sites": [["Fe", "1a", 0, 0, 0], ["Pu", "1h", 0.5, 0.5, 0.5], ["F", "2i", 0.0463, 0.7232, 0.3293], ["F", "2i", 0.3097, 0.8196, 0.7366], ["F", "2i", 0.3186, 0.2376, 0.9487]], "relaxed_in": "r²SCAN+U (U = 2.5 eV on Fe and 1 eV on Pu)", "starting_structure": "a calculated one from the Alexandria database"}, "ground_state": {"method": "r²SCAN+U", "program": "our DFT code", "energy_above_hull_meV_per_atom": 81, "magnetic_order": "ferrimagnetic"}, "notes_on_the_results": {"notes": ["The remaining notes are on the crystal's structure and ground state.", "The crystal's relaxation moved far from the starting structure.", "The crystal's relaxation began in space group C2/m with 8 atoms in the primitive cell, and didn't keep that symmetry.", "The ground state's moments on plutonium are the spins alone, without the orbital moments that spin–orbit coupling brings. The real moments on plutonium, and their order, may be quite different, or they may vanish."]}, "run_times": {"this_property": ["Our DFT code, r²SCAN+U single point with Bader charges (8 atoms, 384 k-points, spin-polarised): 33 s on 16 vCPUs (Intel Xeon)."]}}